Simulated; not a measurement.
{"formula": "C12H12N4", "space_group": "P2_1/c", "property": "band gap under pressure", "method": {"name": "r²SCAN+rVV10, from cells of slightly less and more volume with the shape and atoms relaxed, at 0 K", "program": "dft", "known_error": "In our tests of r²SCAN on nine mostly stiff crystals without moments, the gap's dE/d ln V was on average 1.0 eV from the measured one and its dE/dP 7 meV per GPa, though a soft crystal's error per GPa can be many times that."}, "notes": ["Its molecules, chains or layers are only weakly bound to one another, so the modulus, and any slope per GPa, is rough.", "The remaining notes are on the crystal's structure and ground state.", "In a crystal of molecules, the gap in r²SCAN+rVV10 was typically 35 to 45% narrower than by G₀W₀ in our tests."], "caution": "Some of these results are doubtful; see the notes after them.", "values": {"gap_slope_with_pressure_meV_per_GPa": -26.1, "gap_slope_with_log_volume_eV": 0.35, "least_direct_gap_slope_with_log_volume_eV": 0.26, "hydrostatic_bulk_modulus_GPa": 13.5}, "structure": {"cell": {"a": 9.49, "b": 5.827, "c": 9.629, "beta": 116.55}, "sites": [["C", "4e", 0.0477, 0.2411, 0.4044], ["C", "4e", 0.065, 0.0392, 0.4923], ["C", "4e", 0.1882, 0.1682, 0.8907], ["C", "4e", 0.208, 0.5837, 0.0695], ["C", "4e", 0.3405, 0.2392, 0.0309], ["C", "4e", 0.3489, 0.0001, 0.5536], ["H", "4e", 0.1788, -0.0176, 0.8765], ["H", "4e", 0.186, 0.2569, 0.2853], ["H", "4e", 0.3455, 0.1541, 0.1343], ["H", "4e", 0.3484, 0.5823, 0.9507], ["H", "4e", 0.4422, 0.1798, 0.0163], ["H", "4e", 0.4563, 0.5523, 0.1545], ["N", "4e", 0.0888, 0.6524, 0.6651], ["N", "4e", 0.2182, 0.7341, 0.6547]], "relaxed_in": "r²SCAN+rVV10", "starting_structure": "a measured one from the Crystallography Open Database"}, "ground_state": {"method": "r²SCAN+rVV10", "program": "dft", "energy_above_hull_meV_per_atom": 230, "band_gap_eV": 2.54, "magnetic_order": "none"}, "notes_on_the_results": {"notes": ["With 2% less and more volume (steps of 0.02 in ln V), and the shape and atoms relaxed, the pressure changes by +0.30 and −0.25 GPa, which is a bulk modulus of 13.5 GPa. Each 1% of volume changes a by 0.32%, b by 0.36% and c by 0.29%, and the angles too.", "The r²SCAN+rVV10 gap changes by −7 meV when squeezed and by +7 meV when stretched, so dE/d ln V is 0.35 eV and dE/dP is −26.1 meV per GPa.", "The least direct gap changes by −5 meV when squeezed and by +5 meV when stretched, so its dE/d ln V is 0.26 eV and its dE/dP is −19.3 meV per GPa.", "A slope of under 1 eV in the volume is within the method's error, so even its sign is unsure.", "The remaining notes are on the crystal's structure and ground state.", "Its volume ends 6% smaller than in the measured structure from which it began. The calculation leaves out thermal and zero-point expansion."]}, "run_times": {"this_property": ["r²SCAN+rVV10 relaxation in a fixed cell, 9 runs (56 atoms, 96 k-points): from 18 s (1 step) to 67 s (8 steps) on 16 vCPUs, summing to 5.4 min.", "r²SCAN+rVV10 single point with band energies, 3 runs (56 atoms, 24 k-points, bands at 72 k-points): 12 to 23 s each on 16 vCPUs, summing to 49 s.", "Together these used 99 vCPU-minutes."]}}